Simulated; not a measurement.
{"formula": "Sr2Mg2Sb3", "space_group": "C2/m", "property": "lattice thermal conductivity", "of": {"temperature_K": 600}, "method": {"name": "the phonons' Boltzmann equation with three-phonon, four-phonon and isotope scattering, and wave-like tunnelling between branches, on forces from r²SCAN+rVV10", "program": "The DFT code, phono3py 4.13 and FourPhonon 1.3, with our own scripts for the force constants", "known_error": "In our test of r²SCAN near 300 K on 44 crystals that are bonded in three dimensions, it lay typically 13% above single crystals' measured values and 50% above polycrystals', and one in ten was off by a factor of 2."}, "notes": ["The crystal is taken as perfectly ordered, and any mixing of its elements on one kind of site, as in a solid solution, would usually lower the conductivity, and greatly if their masses differ widely.", "The conductivity is a mean over directions, for the perfect lattice as it is at 0 K, whether or not that survives to this temperature.", "The force constants were fitted to the forces in 100 randomly displaced supercells, with Born charges found by perturbation theory with r²SCAN.", "The strongest bonds set the cubic forces' share, which says little of a loosely held atom.", "The carriers' medians are weighted by the heat that each mode carries, and that of the free path needn't be the product of the other two. These medians follow whichever modes still carry the heat, so more scattering can raise them.", "Branches are counted from the lowest at each wavevector.", "The phonons' mesh has 450 wavevectors, and a listed mode's share of the heat is that of all its equivalent wavevectors together. The modes nearest Γ also stand for the longer waves that the mesh misses, so their shares, and those of the lowest frequencies, depend on the mesh. The four-phonon rates are sampled at random, so the lifetime and share of a mode that is scattered mostly that way can be far off.", "Tunnelling between branches is in the conductivity, and is left out of the shares of the heat and of the medians.", "An element's sites are numbered in the order in which the structure lists them.", "Wavevectors q are in the reciprocal axes of the conventional cell.", "The values leave out spin–orbit coupling.", "The remaining notes are on the crystal's structure and ground state.", "Without spin–orbit coupling, a narrow gap in r²SCAN+rVV10 of a compound of Sb, Te, Hg or Tl can be too wide as well as too narrow."], "structure": {"cell": {"a": 17.389, "b": 4.718, "c": 13.083, "beta": 125.79}, "sites": [["Sr", "4i", 0.1091, 0, 0.4581], ["Sr", "4i", 0.233, 0, 0.832], ["Mg", "4i", 0.0859, 0, 0.1568], ["Mg", "4i", 0.4582, 0, 0.1834], ["Sb", "4i", 0.1197, 0, 0.9678], ["Sb", "4i", 0.3435, 0, 0.6894], ["Sb", "4i", 0.4179, 0, 0.3719]], "relaxed_in": "r²SCAN+rVV10", "starting_structure": "a calculated one from the Alexandria database"}, "values": {"conductivity_W_per_m_K": 1.1, "conductivity_by_axis_W_per_m_K": {"a": 0.97, "b": 1.3, "c": 1.1}, "principal_conductivities_W_per_m_K": [0.92, 1.1, 1.3], "isotopically_pure_conductivity_W_per_m_K": 1.1, "conductivity_in_100_nm_grains_W_per_m_K": 0.93, "conductivity_by_axis_within_one_100_nm_grain_W_per_m_K": {"a": 0.83, "b": 1.1, "c": 0.91}, "frequency_below_which_heat_is_carried_in_100_nm_grains_cm-1": {"50%": 47, "90%": 94}, "percent_of_heat_by_the_lowest_three_branches_in_100_nm_grains": 58, "lattice_thermal_diffusivity_mm2_per_s": 0.83, "isochoric_heat_capacity_MJ_per_m3_K": 1.32, "heat_carriers": {"median_free_path_nm": 12, "median_speed_km_per_s": 2.0, "median_lifetime_ps": 5.7, "percent_of_heat_capacity_that_carries_half_the_heat": 1.4}, "frequency_below_which_heat_is_carried_cm-1": {"50%": 44, "90%": 90}, "percent_of_heat_by_frequency_cm-1": {"0 to 20": 14, "20 to 40": 32, "40 to 60": 26, "60 to 80": 13, "80 to 100": 8, "100 to 120": 3, "over 120": 3}, "percent_of_heat_by_branch": {"1": 20, "2": 20, "3": 24, "4": 5, "5": 5, "6": 3, "7 to 42": 23}, "modes_that_carry_the_most_heat": [{"branch": 3, "at": "q = (0, 0, 1/5)", "equivalent_wavevectors": 2, "frequency_cm-1": 25, "speed_km_per_s": 3.8, "lifetime_ps": 31, "percent_of_heat": 4.2}, {"branch": 3, "at": "q = (0, 1/15, 0)", "equivalent_wavevectors": 2, "frequency_cm-1": 20, "speed_km_per_s": 4.1, "lifetime_ps": 32, "percent_of_heat": 3.3}, {"branch": 3, "at": "q = (1/3, 0, −1/5)", "equivalent_wavevectors": 2, "frequency_cm-1": 28, "speed_km_per_s": 4.2, "lifetime_ps": 11, "percent_of_heat": 1.8}, {"branch": 3, "at": "q = (1/3, 1/15, −1/5)", "equivalent_wavevectors": 4, "frequency_cm-1": 32, "speed_km_per_s": 3.9, "lifetime_ps": 8.1, "percent_of_heat": 1.8}, {"branch": 1, "at": "q = (0, 1/15, 1/5)", "equivalent_wavevectors": 4, "frequency_cm-1": 17, "speed_km_per_s": 2.1, "lifetime_ps": 28, "percent_of_heat": 1.8}, {"branch": 3, "at": "q = (0, 1/15, 1/5)", "equivalent_wavevectors": 4, "frequency_cm-1": 33, "speed_km_per_s": 4.0, "lifetime_ps": 6.7, "percent_of_heat": 1.5}, {"branch": 3, "at": "q = (1/3, 0, 0)", "equivalent_wavevectors": 2, "frequency_cm-1": 30, "speed_km_per_s": 3.6, "lifetime_ps": 12, "percent_of_heat": 1.4}, {"branch": 2, "at": "q = (1/3, 0, −1/5)", "equivalent_wavevectors": 2, "frequency_cm-1": 16, "speed_km_per_s": 2.4, "lifetime_ps": 24, "percent_of_heat": 1.3}], "heat_capacity_weighted_anharmonic_linewidth_percent_of_frequency": 3.0, "that_linewidth_without_four_phonon_scattering_percent": 2.0, "cubic_forces_at_classical_thermal_displacements_percent_of_harmonic": 29, "four_phonon_percent_of_heat_carrying_phonons_scattering": 17, "tunnelling_percent_of_conductivity": 16}, "ground_state": {"method": "r²SCAN+rVV10", "program": "dft", "energy_above_hull_meV_per_atom": 15, "magnetic_order": "none"}, "notes_on_the_results": {"notes": ["The direction of the lowest principal value lies 5° from the normal to b and c.", "The conductivity would be 21% higher without four-phonon scattering, and 1% lower in the relaxation-time approximation.", "Our own correction for the longest sound waves, which phono3py's mesh samples poorly, gives 10% of the conductivity.", "The grains' walls are taken to scatter every phonon. The conductivity in grains includes 0.17 W/(m K) of tunnelling, which was calculated again with the walls' scattering added to the modes' widths. The values by axis within one grain include tunnelling.", "Tunnelling isn't calculated again for the mean values without four-phonon scattering and with one isotope of each element, but is held at 0.17 W/(m K).", "By the fitted force constants, the lowest optical mode at Γ is 48 cm⁻¹, moving the atoms mostly along b, with 73% of its kinetic energy on Sb (57% on Sb3) and 25% on Sr (13% on Sr2 and 12% on Sr1); and the lowest mode of the waves that double the cell, at q = (1, 0, 1/2), is 32 cm⁻¹, moving the atoms mostly along b, with 69% of its kinetic energy on Sb (30% on Sb3 and 23% on Sb2) and 25% on Sr (12% on Sr2 and 12% on Sr1). Under 40 cm⁻¹ the fit can be off by tens of cm⁻¹, and can hide a weak instability. A mode can be low because its atoms are heavy, so these shares needn't show which atom is held most loosely.", "A separate calculation of its harmonic spectrum, by frozen waves, found no imaginary mode at its own wavevectors."]}, "run_times": {"this_property": ["Drawing of randomly displaced supercells: 1 s on 4 vCPUs (Intel Xeon).", "r²SCAN+rVV10 single point, 51 runs: from 8 s (56 atoms, 4 k-points) to 71 s (70 atoms, 2×2×2 k-mesh) on 16 vCPUs, summing to 20 min.", "r²SCAN+rVV10 single point, 43 runs: from 20 s (56 atoms, 4 k-points) to 3.0 min (56 atoms, 2×2×2 k-mesh) on 4 vCPUs, summing to 49 min.", "r²SCAN+rVV10 single point, 10 runs (70 atoms): from 3 s (4 k-points) to 4 s (8 k-points) on one H100 GPU, summing to 35 s.", "r²SCAN DFPT permittivity and Born charges with their ground state (14 atoms, 108 k-points, further k-points of its own for the field's response): 97 s on 16 vCPUs (AMD EPYC).", "phono3py and FourPhonon, phonon Boltzmann transport with three-phonon scattering and randomly sampled four-phonon processes, after a fit of force constants to given forces (14 atoms, 450 three-phonon q-points): 3.8 min on 16 vCPUs (Intel Xeon).", "Together these used 10 vCPU-hours and 35 s of an H100."]}}